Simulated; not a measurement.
{"series": "Mo in elemental metals, on the host's site", "what_changes": "the host", "about": "These values are gathered from the members' own records, and the series may have further members that aren't given here. A pair of members is compared in the methods that have both. The methods disagree on it if two put it in opposite orders, each by more than any stated margin, and it's otherwise too close to tell if one is within that margin. Signs are counted likewise. A percentage is null where the mean size is within the margin. Agreement between methods doesn't show that they're right.", "quantities": [{"quantity": "the solution energy from the guest's element, with the replaced atom going to its own pure element, in eV", "methods_and_checks": [{"for": ["Al", "Ti", "Cu", "Zr", "Nb", "Ru", "Rh", "Ag", "Hf", "Ta", "W", "β-W", "Re", "Os", "Ir", "Au"], "about": "Calculated in the DFT code at 0 K, at r²SCAN's structures, which began from a learned potential's search. The other methods are single points. These solution energies haven't been checked against measurements."}, {"for": ["V", "Co", "fcc Co", "Ni", "Pd", "Pt"], "about": "The other methods are single points. These solution energies haven't been checked against measurements."}], "members": [{"member": "Al", "r²SCAN": -0.89, "PBEsol": -0.7, "RPBE": -0.69, "optB86b-vdW": -0.66}, {"member": "Ti", "r²SCAN": 0.58, "PBEsol": 0.54, "RPBE": 0.54, "optB86b-vdW": 0.51}, {"member": "V"}, {"member": "Co"}, {"member": "fcc Co"}, {"member": "Ni"}, {"member": "Cu", "r²SCAN": 1.91, "PBEsol": 1.84, "RPBE": 1.82, "optB86b-vdW": 1.8}, {"member": "Zr", "r²SCAN": 1.24, "PBEsol": 1.13, "RPBE": 1.12, "optB86b-vdW": 1.09}, {"member": "Nb", "r²SCAN": -0.22, "PBEsol": -0.21, "RPBE": -0.2, "optB86b-vdW": -0.22}, {"member": "Ru", "r²SCAN": -0.24, "PBEsol": -0.26, "RPBE": -0.24, "optB86b-vdW": -0.26}, {"member": "Rh", "r²SCAN": -1.02, "PBEsol": -0.98, "RPBE": -0.94, "optB86b-vdW": -0.99}, {"member": "Pd"}, {"member": "Ag", "r²SCAN": 2.48, "PBEsol": 2.46, "RPBE": 2.54, "optB86b-vdW": 2.58}, {"member": "Hf", "r²SCAN": 1.11, "PBEsol": 1.06, "RPBE": 1.04, "optB86b-vdW": 1.01}, {"member": "Ta", "r²SCAN": -0.39, "PBEsol": -0.32, "RPBE": -0.34, "optB86b-vdW": -0.33}, {"member": "W", "r²SCAN": 0.0, "PBEsol": -0.01, "RPBE": -0.01, "optB86b-vdW": -0.01}, {"member": "β-W", "r²SCAN": 0.08, "PBEsol": 0.07, "RPBE": 0.06, "optB86b-vdW": 0.07}, {"member": "Re", "r²SCAN": 0.59, "PBEsol": 0.49, "RPBE": 0.49, "optB86b-vdW": 0.46}, {"member": "Os", "r²SCAN": -0.34, "PBEsol": -0.35, "RPBE": -0.35, "optB86b-vdW": -0.39}, {"member": "Ir", "r²SCAN": -1.29, "PBEsol": -1.31, "RPBE": -1.23, "optB86b-vdW": -1.28}, {"member": "Pt"}, {"member": "Au", "r²SCAN": 1.3, "PBEsol": 1.22, "RPBE": 1.4, "optB86b-vdW": 1.32}]}, {"quantity": "the migration barrier of the guest and a vacancy as a pair, along the easiest direction, in eV", "methods_and_checks": [{"for": ["Al", "Ti", "Cu", "Zr", "Nb", "Ru", "Rh", "Ag", "Hf", "Ta", "W", "β-W", "Re", "Os", "Ir", "Au"], "about": "Calculated in the DFT code at 0 K, at r²SCAN's structures, which began from a learned potential's search. The other methods are single points. In metals, solutes' activation energies by vacancies were on average 6% off the measured ones, and their differences 74%. That misses our mark for the differences."}, {"for": ["V", "Co", "fcc Co", "Ni", "Pd", "Pt"], "about": "The other methods are single points. In metals, solutes' activation energies by vacancies were on average 6% off the measured ones, and their differences 74%. That misses our mark for the differences."}], "members": [{"member": "Al", "r²SCAN": 2.5, "PBEsol": 2.3, "RPBE": 2.18, "optB86b-vdW": 2.23}, {"member": "Ti", "note": "Its own record lists a doubt.", "r²SCAN": 0.39, "PBEsol": 0.36, "RPBE": 0.39, "optB86b-vdW": 0.35}, {"member": "V"}, {"member": "Co"}, {"member": "fcc Co"}, {"member": "Ni"}, {"member": "Cu", "r²SCAN": 0.85, "PBEsol": 0.94, "RPBE": 0.89, "optB86b-vdW": 0.9}, {"member": "Zr", "note": "Its own record lists a doubt.", "r²SCAN": 0.67, "PBEsol": 0.63, "RPBE": 0.6, "optB86b-vdW": 0.61}, {"member": "Nb", "r²SCAN": 1.26, "PBEsol": 1.24, "RPBE": 1.16, "optB86b-vdW": 1.21}, {"member": "Ru", "r²SCAN": 2.33, "PBEsol": 2.4, "RPBE": 2.13, "optB86b-vdW": 2.27}, {"member": "Rh", "note": "Its own record lists a doubt.", "r²SCAN": 2.04, "PBEsol": 2.11, "RPBE": 1.87, "optB86b-vdW": 2.0}, {"member": "Pd"}, {"member": "Ag", "r²SCAN": 0.82, "PBEsol": 1.14, "RPBE": 0.88, "optB86b-vdW": 1.05}, {"member": "Hf", "r²SCAN": 0.68, "PBEsol": 0.63, "RPBE": 0.61, "optB86b-vdW": 0.61}, {"member": "Ta", "r²SCAN": 1.32, "PBEsol": 1.34, "RPBE": 1.21, "optB86b-vdW": 1.3}, {"member": "W", "r²SCAN": 1.87, "PBEsol": 1.74, "RPBE": 1.65, "optB86b-vdW": 1.71}, {"member": "β-W", "r²SCAN": 2.96, "PBEsol": 2.71, "RPBE": 2.73, "optB86b-vdW": 2.66}, {"member": "Re", "r²SCAN": 1.62, "PBEsol": 1.72, "RPBE": 1.56, "optB86b-vdW": 1.67}, {"member": "Os", "r²SCAN": 3.23, "PBEsol": 3.25, "RPBE": 2.98, "optB86b-vdW": 3.08}, {"member": "Ir", "note": "Its own record lists a doubt.", "r²SCAN": 2.86, "PBEsol": 2.94, "RPBE": 2.68, "optB86b-vdW": 2.81}, {"member": "Pt"}, {"member": "Au", "r²SCAN": 1.16, "PBEsol": 1.59, "RPBE": 1.22, "optB86b-vdW": 1.44}]}, {"quantity": "the activation energy with equilibrium vacancies, in eV", "methods_and_checks": [{"for": ["Al", "Ti", "Cu", "Zr", "Nb", "Ru", "Rh", "Ag", "Hf", "Ta", "W", "β-W", "Re", "Os", "Ir", "Au"], "about": "Calculated in the DFT code at 0 K, at r²SCAN's structures, which began from a learned potential's search. The other methods are single points. In metals, solutes' activation energies by vacancies were on average 6% off the measured ones, and their differences 74%. That misses our mark for the differences."}, {"for": ["V", "Co", "fcc Co", "Ni", "Pd", "Pt"], "about": "The other methods are single points. In metals, solutes' activation energies by vacancies were on average 6% off the measured ones, and their differences 74%. That misses our mark for the differences."}], "members": [{"member": "Al", "r²SCAN": 3.18, "PBEsol": 2.96, "RPBE": 2.7, "optB86b-vdW": 2.73}, {"member": "Ti", "note": "Its own record lists a doubt.", "r²SCAN": 2.58, "PBEsol": 2.45, "RPBE": 2.35, "optB86b-vdW": 2.4}, {"member": "V"}, {"member": "Co"}, {"member": "fcc Co"}, {"member": "Ni"}, {"member": "Cu", "r²SCAN": 1.96, "PBEsol": 2.14, "RPBE": 1.82, "optB86b-vdW": 2.0}, {"member": "Zr", "note": "Its own record lists a doubt.", "r²SCAN": 2.77, "PBEsol": 2.6, "RPBE": 2.49, "optB86b-vdW": 2.59}, {"member": "Nb", "r²SCAN": 3.95, "PBEsol": 4.01, "RPBE": 3.68, "optB86b-vdW": 3.92}, {"member": "Ru", "r²SCAN": 5.13, "PBEsol": 5.43, "RPBE": 4.77, "optB86b-vdW": 5.18}, {"member": "Rh", "note": "Its own record lists a doubt.", "r²SCAN": 3.94, "PBEsol": 4.33, "RPBE": 3.67, "optB86b-vdW": 4.09}, {"member": "Pd"}, {"member": "Ag", "r²SCAN": 1.67, "PBEsol": 2.15, "RPBE": 1.51, "optB86b-vdW": 1.98}, {"member": "Hf", "r²SCAN": 3.04, "PBEsol": 2.86, "RPBE": 2.73, "optB86b-vdW": 2.81}, {"member": "Ta", "r²SCAN": 4.4, "PBEsol": 4.5, "RPBE": 4.06, "optB86b-vdW": 4.38}, {"member": "W", "r²SCAN": 5.46, "PBEsol": 5.14, "RPBE": 4.88, "optB86b-vdW": 4.96}, {"member": "β-W", "r²SCAN": 6.69, "PBEsol": 6.49, "RPBE": 6.19, "optB86b-vdW": 6.3}, {"member": "Re", "r²SCAN": 4.74, "PBEsol": 5.1, "RPBE": 4.57, "optB86b-vdW": 4.9}, {"member": "Os", "r²SCAN": 6.48, "PBEsol": 6.73, "RPBE": 6.06, "optB86b-vdW": 6.41}, {"member": "Ir", "note": "Its own record lists a doubt.", "r²SCAN": 4.61, "PBEsol": 4.91, "RPBE": 4.24, "optB86b-vdW": 4.66}, {"member": "Pt"}, {"member": "Au", "r²SCAN": 1.55, "PBEsol": 2.22, "RPBE": 1.46, "optB86b-vdW": 2.02}]}, {"quantity": "the binding energy of the lowest pair of the guest and a vacancy, positive where they attract, in eV", "methods_and_checks": [{"for": ["Al", "Ti", "Cu", "Zr", "Nb", "Ru", "Rh", "Ag", "Hf", "Ta", "W", "β-W", "Re", "Os", "Ir", "Au"], "about": "Calculated in the DFT code at 0 K, at r²SCAN's structures, which began from a learned potential's search. The other methods are single points. In metals, solutes' activation energies by vacancies were on average 6% off the measured ones, and their differences 74%. That misses our mark for the differences."}, {"for": ["V", "Co", "fcc Co", "Ni", "Pd", "Pt"], "about": "The other methods are single points. In metals, solutes' activation energies by vacancies were on average 6% off the measured ones, and their differences 74%. That misses our mark for the differences."}], "members": [{"member": "Al", "r²SCAN": 0.05, "PBEsol": 0.03, "RPBE": 0.02, "optB86b-vdW": 0.02}, {"member": "Ti", "note": "Its own record lists a doubt.", "r²SCAN": 0.15, "PBEsol": 0.13, "RPBE": 0.12, "optB86b-vdW": 0.13}, {"member": "V"}, {"member": "Co"}, {"member": "fcc Co"}, {"member": "Ni"}, {"member": "Cu", "r²SCAN": 0.05, "PBEsol": 0.05, "RPBE": 0.03, "optB86b-vdW": 0.04}, {"member": "Zr", "note": "Its own record lists a doubt.", "r²SCAN": 0.2, "PBEsol": 0.2, "RPBE": 0.16, "optB86b-vdW": 0.19}, {"member": "Nb", "r²SCAN": 0.1, "PBEsol": 0.09, "RPBE": 0.09, "optB86b-vdW": 0.09}, {"member": "Ru", "r²SCAN": 0.02, "PBEsol": 0.02, "RPBE": 0.01, "optB86b-vdW": 0.02}, {"member": "Rh", "note": "Its own record lists a doubt.", "r²SCAN": -0.06, "PBEsol": -0.06, "RPBE": -0.05, "optB86b-vdW": -0.05}, {"member": "Pd"}, {"member": "Ag", "r²SCAN": 0.0, "PBEsol": -0.01, "RPBE": 0.0, "optB86b-vdW": 0.01}, {"member": "Hf", "r²SCAN": 0.16, "PBEsol": 0.12, "RPBE": 0.13, "optB86b-vdW": 0.12}, {"member": "Ta", "r²SCAN": 0.09, "PBEsol": 0.11, "RPBE": 0.1, "optB86b-vdW": 0.11}, {"member": "W", "r²SCAN": 0.02, "PBEsol": 0.02, "RPBE": 0.02, "optB86b-vdW": 0.02}, {"member": "β-W", "r²SCAN": 0.03, "PBEsol": -0.03, "RPBE": 0.0, "optB86b-vdW": -0.03}, {"member": "Re", "r²SCAN": 0.14, "PBEsol": 0.12, "RPBE": 0.12, "optB86b-vdW": 0.11}, {"member": "Os", "r²SCAN": 0.02, "PBEsol": 0.0, "RPBE": -0.01, "optB86b-vdW": -0.02}, {"member": "Ir", "note": "Its own record lists a doubt.", "r²SCAN": -0.1, "PBEsol": -0.14, "RPBE": -0.08, "optB86b-vdW": -0.09}, {"member": "Pt"}, {"member": "Au", "r²SCAN": 0.04, "PBEsol": 0.03, "RPBE": 0.05, "optB86b-vdW": 0.03}]}]}